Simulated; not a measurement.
{"step": "AlHCl2* → AlCl2* + H*", "face": "CoAl(110)", "about": "Part of a network of reactions for the thermal atomic layer deposition of CoAl on itself. The slab was cut from the crystal at rev-vdW-DF2's lattice (a = 2.839 Å), and is 6.2 Å thick, with its lowest 50% of atoms held and Al and Co outermost. It's the face that NiAl and RhAl have lowest in rev-vdW-DF2, and its surface energy is 5% above that of CoAl's own lowest, (210), at the middle of the film's range of chemical potentials. In rev-vdW-DF2's tests of this slab with Cl, CO and an adatom, a finer k-mesh than the energies' moved an energy of adsorption by up to 0.02 eV (0.8%), a wider cell (where the site was the same) by 0.006 eV (0.3%), and more held layers by 0.04 eV (1.9%), where the percentages are of those energies' mean size. The clean slab has no moment in rev-vdW-DF2, but r²SCAN+rVV10 has a magnetic state that is 41 meV an atom lower, which isn't used.", "method": "Plane-wave PAW DFT in our DFT code. rev-vdW-DF2 made the structures and vibrations, from starts that learned potentials proposed, and r²SCAN+rVV10, optB88-vdW and RPBE are single points on those structures. optB88-vdW is close kin to rev-vdW-DF2, so their agreement shows little, and RPBE has no dispersion, so it binds large fragments too weakly. A star marks what is adsorbed. Each fragment is alone in its cell on a clean face, where a film that grows is crowded and rough. Energies are electronic, with no zero-point energy unless they say so. The slab is Al32Co32, with its lowest 32 atoms held, in a cell of 0.91 nm² by 22.5 Å, with a dipole correction. Its k-mesh is 2×2 shifted for structures and 3×3 shifted for energies, which are extrapolated from a Gaussian smearing of 0.2 eV. Each energy had a search for lower electronic states. rev-vdW-DF2's also tested for a magnet, and the other methods have spin only where it found one. Wavenumbers are with the slab held still, so by the reduced mass the stretch of a bond to one of its atoms is too low, by up to about half where that atom is much the lighter. Reactants and products are each at their lowest found, and apart, from runs that aren't among those timed here. Free molecules and solids were relaxed in rev-vdW-DF2 too, in cells and meshes of their own, and each method has one cutoff for them and the slab. Atoms count as bonded within 1.22 times the sum of their covalent radii plus 0.1 Å, and hollows of different stacking aren't told apart.", "search": "The learned potential PET-MAD began 18 scans and 40 guesses with the bonds half made, and refined the lowest, which it also tried at 24 other places. Another learned potential climbed from 32 copies of the lowest tops. DFT tried 3 of the lowest paths, and a lower one may exist. Moves between sites and conformers are taken to be faster than the step. One calculator jumped between all these structures, which is the likely cause of any warning on its trajectory's energy.", "known_errors": ["Against 15 barriers of small molecules on Ru, Rh, Ir and NiAl, derived from measurements (three are those of functionals that match molecular beams, one of them RPBE), the mean absolute error was 0.41 eV (46% of the mean size) in rev-vdW-DF2, 0.50 (55%) in r²SCAN+rVV10, 0.35 (39%) in optB88-vdW and 0.16 (18%) in RPBE. On average rev-vdW-DF2 put the 7 from the gas 0.56 eV (77%) too low, the 5 splittings on the surface 0.29 eV (31%) too low and the 3 recombinations 0.28 eV (22%) too high. In rev-vdW-DF2, 29 differences between them of over 0.2 eV (0.87 on average) were 58% off, and 86% had the right sign. So rev-vdW-DF2 missed our pass mark (0.2 eV and 25%, with differences under 50% off and 85% right in sign). RPBE met it. Trends between faces are barely tested. No measured case had a halogen, a precursor or a large ligand, or was on Mo or a silicide.", "In all 26 whole reactions that were checked against tabulated enthalpies (of metal halides, carbonyls and RuO₄), all four methods put the way from the gaseous precursor to the film too far uphill, by a mean 1.6 to 1.9 eV a molecule (47% to 57% of the mean size). Their spread doesn't show this error, and how it's shared among the steps is unknown.", "A random 162 steps were searched again on PET-MAD alone, about three times as hard and from another seed. In rev-vdW-DF2 its top was over 0.1 eV lower (about 14% of a typical barrier) in 24, and that much higher in 11. Only 10 of the lower ones were converged saddles that lead to the products, and those were at most 0.5 eV lower.", "As a test of the program alone, VASP made r²SCAN+rVV10 single points on the same structures for 1099 steps of smaller fragments without spin. Its barriers differed from our DFT code's by a mean 0.004 eV (0.6% of their mean size), and by at most 0.03."], "outcome": "The top is a saddle that was converged on DFT's forces, with a negative curvature along its mode. DFT relaxations from its two sides gave the structures before and after it. Those could stop at 0.05 eV/Å, so either may be a shelf and no true minimum.", "top_above_the_reactants_eV": {"rev-vdW-DF2": 0.02, "r²SCAN+rVV10": 0.04, "optB88-vdW": 0.04, "RPBE": 0.02, "range": "0.02 eV, of values near zero (0.02 eV without RPBE)"}, "top_above_the_free_molecule_eV": {"rev-vdW-DF2": -2.72, "r²SCAN+rVV10": -3.01, "optB88-vdW": -2.63, "RPBE": -1.97, "range": "1.04 eV, 40% of their mean size (0.38 eV without RPBE)", "signs": "agree"}, "reaction_energy_eV": {"rev-vdW-DF2": -0.14, "r²SCAN+rVV10": -0.23, "optB88-vdW": -0.09, "RPBE": -0.1, "range": "0.14 eV, 100% of their mean size (0.14 eV without RPBE)", "signs": "agree"}, "rates": {"about": "By transition-state theory, at kT/h over the highest in free energy of the top and the two sides, with no tunnelling, diffusion or count of equivalent paths. Where two fragments meet, a constant is per site, and is to be multiplied by both coverages. The adsorbate's atoms vibrate harmonically on a rigid slab, with imaginary modes and those under 50 cm⁻¹ raised to that, which understates the entropy of what is loosely bound.", "°C": [200, 300, 400], "forward": "In every method its free energy only falls, so it's at the theory's ceiling of kT/h, about 1e13 per s.", "backward": {"rev-vdW-DF2_zero_point_change_to_the_top_eV": -0.03, "rev-vdW-DF2_prefactor_over_the_top_at_300_°C_per_s": "1.4e+13", "log10_rate_constant_per_s": {"rev-vdW-DF2": [11.4, 11.8, 12.0], "r²SCAN+rVV10": [10.4, 10.9, 11.3], "optB88-vdW": [11.8, 12.1, 12.4], "RPBE": [11.8, 12.1, 12.3], "range": [1.4, 1.2, 1.1], "range_without_RPBE": [1.4, 1.2, 1.1]}}, "from_the_gas": {"about": "Of an ideal gas that is trapped at every collision, and then either leaves or takes this step, on 15 sites a nm².", "collisions_per_site_and_s_at_10_Pa": [8100.0, 7400.0, 6800.0], "log10_chance_per_collision": {"rev-vdW-DF2": [0.0, 0.0, 0.0], "r²SCAN+rVV10": [0.0, 0.0, 0.0], "optB88-vdW": [0.0, 0.0, 0.0], "RPBE": [0.0, 0.0, 0.0], "range": [0.0, 0.0, 0.0], "range_without_RPBE": [0.0, 0.0, 0.0]}}}, "in_rev-vdW-DF2": {"apart": {"AlHCl2*": "Al to 2 Al and 2 Co; Cl to 1 Al; H to 1 Co", "AlCl2*": "Al to 2 Al and 1 Co; Cl to 1 Co", "H*": "H to 2 Co"}, "along_the_path": {"before": {"eV_against_the_top_on_the_structures_mesh": -0.02, "parting_Al1–H4_Å": 1.98, "bonded": "Al to 2 Al and 2 Co; Cl to 1 Al; H to 1 Co"}, "top": {"eV_against_the_top_on_the_structures_mesh": 0.0, "parting_Al1–H4_Å": 2.33, "bonded": "Al to 2 Al and 2 Co; Cl to 1 Al; H to 1 Co"}, "after": {"eV_against_the_top_on_the_structures_mesh": -0.12, "parting_Al1–H4_Å": 3.05, "bonded": "Al to 2 Al and 2 Co; Cl to 1 Al; H to 2 Co"}}, "at_the_top": {"bonds_to_the_slab_Å": {"Al1–Co(s)": [2.43, 2.45], "Al1–Al(s)": [2.77, 2.82], "Cl3–Al(s)": [2.79], "H4–Co(s)": [1.54]}, "own_bonds_Å": {"Al1–Cl2": 2.13, "Al1–Cl3": 2.2}, "bader_charge_e": 0.04, "bader_charges_e": {"Al1": 1.95, "Cl2": -0.8, "Cl3": -0.81, "H4": -0.29}, "work_function_eV": {"clean": 5.0, "with_it": 5.62}, "d_band_centre_of_the_bonded_atoms_when_clean_eV": -0.72, "largest_move_of_a_slab_atom_Å": 0.09, "wavenumbers_cm-1": "377i 27 49 63 106 125 140 212 225 419 507 1736", "structure_Å": "Al1 0.00 0.00 1.86; Cl2 1.25 -0.94 3.31; Cl3 -1.63 1.13 2.81; H4 -1.43 -1.71 1.18; Al(s) -1.67 1.23 0.02; Al(s) 1.72 -1.17 -0.05; Co(s) 0.81 1.13 -0.16; Co(s) -0.80 -1.17 -0.11"}}, "notes": ["No barrier was sought between the gas and its adsorbed state."], "run_times": ["a search for a fragment's poses with the learned potential PET-MAD (68 atoms): 159 s on 16 vCPUs (AMD EPYC).", "a search for a step's saddles with the learned potential PET-MAD (68 atoms): 288 s on 16 vCPUs (AMD EPYC).", "rev-vdW-DF2 search for a saddle and its ends in our DFT code, with the learned potential PET-MAD choosing the steps, 2 runs (68 atoms): 290 to 355 s each on 16 vCPUs (AMD EPYC).", "rev-vdW-DF2 relaxation of a slab in our DFT code (64 atoms): 17 s on 16 vCPUs (AMD EPYC).", "rev-vdW-DF2 single point on a slab in our DFT code, with a search for lower electronic states, 3 runs (64 to 68 atoms): 11 to 473 s each on 16 vCPUs (AMD EPYC).", "r²SCAN+rVV10 single point on a slab in our DFT code, with a search for lower electronic states, 2 runs (64 to 68 atoms): 62 to 117 s each on 16 vCPUs (AMD EPYC).", "optB88-vdW single point on a slab in our DFT code, with a search for lower electronic states, 2 runs (64 to 68 atoms): 23 to 39 s each on 16 vCPUs (AMD EPYC).", "RPBE single point on a slab in our DFT code, with a search for lower electronic states, 2 runs (64 to 68 atoms): 15 to 33 s each on 16 vCPUs (AMD EPYC).", "searches for saddles and their ends with a learned potential, and not DFT (68 atoms): 17 s on one shared H100.", "rev-vdW-DF2 force constants of an adsorbate by finite differences in our DFT code (68 atoms): 214 s on 16 vCPUs (Intel Xeon)."]}